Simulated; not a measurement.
{"formula": "Rh6Zn5As", "space_group": "Immm", "property": "optical response and colour of a metal", "method": {"name": "r²SCAN", "program": "dft", "known_error": "In our tests on 21 metals, its reflectance near 633 nm missed the measured one by 4 percentage points in the median, but by 19 to 28 in copper, TiN and AuAl₂, and in an earlier test by 38 in VN."}, "notes": ["The spectrum is that of independent particles, without local fields or spin–orbit coupling. The free electrons' damping isn't calculated, but taken as 0.1 eV. The transitions between bands are smeared by 0.1 eV, and their lifetimes, which would smooth peaks and dips, are left out.", "A reflectance is a flat surface's at normal incidence, and the colour is that of its mirror reflection in daylight. They and ε are means over polarisations. The film is free-standing and has that mean ε, and the sunlight is AM1.5G. The sphere is far smaller than the wavelength, and a value for a range is a mean over photon energy.", "The lowest plasmon is taken as the first energy at which ε₁ rises through zero with an ε₂ under 2, or under 5 if that zero is sharp. The strongest peak of energy loss can lie far higher. Over 8 eV ε₁ often grazes zero, so the plasmon can be many eV wide, and another zero could have counted. Its energy hasn't been tested against measurement."], "values": {"unscreened_plasma_energy_of_free_electrons_eV": 5.2, "least_unscreened_plasma_energy_over_polarisations_eV": 4.97, "polarisation_of_plasmon_and_onset": "none, as they are those of the mean ε", "lowest_plasmon_eV": 19.09, "interband_onset_eV": null, "reflectance_percent": {"450 nm": 51, "550 nm": 53, "633 nm": 51, "650 nm": 50}, "permittivity_at_633_nm": {"ε1": 3.0, "ε2": 19}, "interband_ε2": {"0.5 eV": 27, "0.75 eV": 22, "1 eV": 20, "1.25 eV": 17, "1.5 eV": 18, "2 eV": 19, "3 eV": 13, "5 eV": 5.2}, "colour_CIELAB": {"L*": 78, "a*": -2, "b*": 1, "C*": 2}, "sunlight_absorbed_by_an_opaque_piece_percent": 43, "daylight_through_a_10_nm_film_percent": 23, "width_of_hyperbolic_range_eV": 0.0, "absorption_of_a_small_sphere_in_water_um2_per_um3": {"400 to 700 nm": 16, "700 to 1350 nm": 7.0}, "mean_interband_ε2_from_800_to_2500_nm": 20}, "structure": {"cell": {"a": 4.223, "b": 6.005, "c": 12.654}, "sites": [["Rh", "4g", 0, 0.2628, 0], ["Rh", "8l", 0, 0.2422, 0.3392], ["Zn", "2b", 0, 0.5, 0.5], ["Zn", "4i", 0, 0, 0.1656], ["Zn", "4j", 0.5, 0, 0.3213], ["As", "2c", 0.5, 0.5, 0]], "relaxed_in": "r²SCAN", "starting_structure": "a calculated one from the Alexandria database"}, "ground_state": {"method": "r²SCAN", "program": "dft", "energy_above_hull_meV_per_atom": 0, "magnetic_order": "none"}, "notes_on_the_results": {"notes": ["The free electrons' plasma energy is 5.20 eV (5.4 along a, 5.2 along b and 5.0 along c). The mean ε₁ first rises through zero at 1.40 eV, but with an ε₂ of 19 that is too damped to count as a plasmon. The lowest zero that is sharp, or has little loss, is the plasmon at 19.09 eV.", "Up to 8 eV, the mean ε₂ of the transitions between bands has a local peak of 8.7 at 6.2 eV. It is already over 1 at 0.3 eV, the lowest energy that is looked at, so no onset is given. A clear window, in which it stays under 1 just above the plasmon, is looked for only where the plasmon lies under 5 eV.", "At 633 nm, depending on the polarisation, it reflects 53% along a, 49% along b and 50% along c, a contrast of 4 points.", "Between 0.5 and 5 eV, a small sphere of it in water absorbs with its most prominent peak at 4.39 eV, where its cross-section for each volume is 63 μm² per μm³ and ε is −0.58 + 5.7i for the polarisation that absorbs most. The sphere's plasmon needs ε₁ near −3.5 and a small ε₂.", "From 6.55 eV to 7.00 eV, ε₁ is negative for one polarisation and positive for another, and that is the widest of several such stretches. But to count as hyperbolic it has to be larger in size than ε₂ in both, and no such range is 0.05 eV wide. Within that stretch it comes nearest at 6.72 eV, where ε is 0.81 + 7.3i along a, −0.78 + 7.4i along b and 0.34 + 6.9i along c."]}, "run_times": {"this_property": ["r²SCAN single point with independent-particle optics (12 atoms, 432 k-points, 171 bands, k·p interpolation between the k-points): 4.3 min on 4 vCPUs (AMD EPYC)."]}}